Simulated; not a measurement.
{"formula": "YSb2", "space_group": "C2/m", "property": "Bader charges", "method": {"name": "r²SCAN+rVV10, with Bader's analysis of the density", "program": "our DFT code", "known_error": "In our tests on over 100 crystals, our DFT code's and VASP's mean charges of an element differed by 0.01 e in the median, and by about 0.3 e at most, in perchlorates, where our DFT code's match a calculation with all the electrons."}, "notes": ["Sites are numbered by element in the order of the structure's list, and are given only where an element's atoms differ by 0.05 e or more.", "A Bader charge is not an oxidation state: in a salt it's usually smaller, and in an alloy it also counts how the atoms share the space.", "Our own script averages the atoms' charges, and gives any maximum of the density on a bond between two like atoms of a non-metal or metalloid to those atoms.", "Electrons between the atoms, as in an electride, count as an atom's unless the density has a maximum there.", "The values leave out spin–orbit coupling."], "structure": {"cell": {"a": 6.007, "b": 6.147, "c": 9.076, "beta": 99.45}, "sites": [["Y", "4i", 0.2008, 0, 0.722], ["Sb", "4g", 0, 0.2477, 0], ["Sb", "4i", 0.3287, 0, 0.3732]], "relaxed_in": "r²SCAN+rVV10", "starting_structure": "a calculated one from the Alexandria database"}, "values": {"mean_charges_e": {"Y": 1.68, "Sb": -0.84}, "charges_of_unlike_sites_e": {"Sb1": -0.59, "Sb2": -1.09}, "mean_basin_volumes_Å3": {"Y": 16.8, "Sb": 32.9}}, "ground_state": {"method": "r²SCAN+rVV10", "program": "our DFT code", "energy_above_hull_meV_per_atom": 48, "magnetic_order": "none"}, "run_times": {"this_property": ["Our DFT code, r²SCAN+rVV10 single point with Bader charges (6 atoms, 600 k-points): 8 s on 16 vCPUs (AMD EPYC)."]}}